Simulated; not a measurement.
{"formula": "Ca2Zr2BiSb", "space_group": "P4mm", "property": "Bader charges", "method": {"name": "r²SCAN+rVV10, with Bader's analysis of the density", "program": "our DFT code", "known_error": "In our tests on over 100 crystals, our DFT code's and VASP's mean charges of an element differed by 0.01 e in the median, and by about 0.3 e at most, in perchlorates, where our DFT code's match a calculation with all the electrons."}, "notes": ["A Bader charge is not an oxidation state: in a salt it's usually smaller, and in an alloy it also counts how the atoms share the space.", "Our own script averages the atoms' charges, and gives any maximum of the density on a bond between two like atoms of a non-metal or metalloid to those atoms.", "Electrons between the atoms, as in an electride, count as an atom's unless the density has a maximum there.", "The values leave out spin–orbit coupling."], "values": {"mean_charges_e": {"Ca": 1.35, "Zr": 0.53, "Bi": -1.83, "Sb": -1.92}, "mean_basin_volumes_Å3": {"Ca": 15.1, "Zr": 22.1, "Bi": 44.3, "Sb": 43.2}}, "structure": {"cell": {"a": 4.402, "c": 8.355}, "sites": [["Ca", "1a", 0, 0, 0], ["Ca", "1b", 0.5, 0.5, 0.3144], ["Zr", "2c", 0.5, 0, 0.6632], ["Bi", "1a", 0, 0, 0.3971], ["Sb", "1b", 0.5, 0.5, 0.9183]], "relaxed_in": "r²SCAN+rVV10", "starting_structure": "a calculated one from the Open Quantum Materials Database"}, "ground_state": {"method": "r²SCAN+rVV10", "program": "our DFT code", "energy_above_hull_meV_per_atom": 56, "magnetic_order": "none"}, "run_times": {"this_property": ["Our DFT code, r²SCAN+rVV10 single point with Bader charges (6 atoms, 512 k-points, spin-polarised): 96 s on 4 vCPUs (AMD EPYC)."]}}